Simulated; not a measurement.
{"formula": "ZnS", "space_group": "P6_3mc", "property": "point defect", "of": {"defect": "interstitial H"}, "method": {"name": "HSE06 supercell at one k-point, with the atoms held where r²SCAN left them after a search in PBEsol, and corrected for its size", "program": "VASP 6.6.1, with our DFT code for the band gap and the permittivities, and pydefect 0.10.1 for the correction", "known_error": "Hydrogen's levels were 0.09 eV from measured ones on average in eight semiconductors, though in wide gaps it came out deep where a shallow state is also seen."}, "notes": ["Charges from +1 to −1 were calculated, in a supercell of 180 atoms whose images lie 11.4 Å apart. There, at one mean-value k-point, away from Γ, VASP relaxed 13 defect structures with PBEsol, and then, with r²SCAN, the best at each charge that the defect held. A relaxation stops, often at its first step in the second functional, once it is predicted to gain under 4 meV more in the first or 8 meV in the second, and that gain is counted. One that runs out of steps may have up to 50 meV left. The size correction (after Kumagai and Oba) uses a static permittivity of 8.5 to 8.6 by axis.", "Only its likeliest places were calculated, so a lower one may have been missed. Only the nearest neighbours are listed, so longer bonds may be left out.", "The remaining notes are on the crystal's structure and ground state.", "The gap in r²SCAN is typically 20 to 30% too narrow, by our tests."], "caution": "Some of these results are doubtful; see the notes after them.", "values": {"host_band_gap_eV": 3.38, "stable_charges": [1, -1], "transition_levels": [{"charges": "+1/-1", "above_valence_band_eV": 2.23, "below_conduction_band_eV": 1.15}]}, "structure": {"cell": {"a": 3.811, "c": 31.137}, "sites": [["Zn", "2a", 0, 0, 0], ["Zn", "2a", 0, 0, 0.2002], ["Zn", "2b", "1/3", "2/3", 0.1001], ["Zn", "2b", "1/3", "2/3", 0.4001], ["Zn", "2b", "1/3", "2/3", 0.8001], ["S", "2a", 0, 0, 0.0749], ["S", "2a", 0, 0, 0.2751], ["S", "2b", "1/3", "2/3", 0.1752], ["S", "2b", "1/3", "2/3", 0.475], ["S", "2b", "1/3", "2/3", 0.8751]], "relaxed_in": "r²SCAN", "starting_structure": "a measured one from the Crystallography Open Database"}, "ground_state": {"method": "r²SCAN", "program": "our DFT code", "energy_above_hull_meV_per_atom": 0, "magnetic_order": "none"}, "notes_on_the_results": {"notes": ["VASP then ran HSE06 on three of the defect's structures and on the perfect cell, with the atoms held. Those are the states that were stable in r²SCAN or might become so, and the hybrid hasn't tested any other charge. The valence-band top is the perfect cell's highest level, moved by r²SCAN's step from its k-point to the true top, and the gap of 3.4 eV is HSE06's by our DFT code.", "As the Fermi level rises through the gap, the defect's charge goes from +1 to −1. (+1/−1) lies 2.23 eV above the valence-band top and 1.15 eV below the conduction-band bottom. It takes more than one electron at once (negative U), and there the charge 0 lies 0.45 eV higher.", "Counting from the valence-band top, the study from r²SCAN's energies, in the same gap, has (+1/−1) at 2.14 eV.", "At a charge of +1, it has 1 S at 1.35 Å, and one Zn atom has moved 0.7 Å away from it. At a charge of −1, it has 2 Zn at 1.67 to 1.83 Å.", "HSE06 often makes so wide a gap too narrow, by a few tenths of an eV or, in the widest, by over 2 eV, so levels may lie further from one edge or both than is given, and one just inside the true gap may be missed.", "Another form of this crystal is 1 meV per atom lower, so this one may be unstable to a distortion that this supercell can't hold."]}, "run_times": {"this_property": ["Our DFT code, r²SCAN single point (20 atoms, 36 k-points): 9 s on 4 vCPUs (AMD EPYC).", "Our DFT code, HSE06 single point (20 atoms, 36 k-points): 36 s on 16 vCPUs (AMD EPYC).", "Our DFT code, r²SCAN single point with band energies (20 atoms, 64 k-points, bands at 4 k-points): 15 s on 4 vCPUs (AMD EPYC).", "Our DFT code, r²SCAN DFPT Γ-point phonons, permittivity and Born charges with their ground state (20 atoms, 49 k-points, further k-points of its own for the field's response): 92 s on 16 vCPUs (AMD EPYC).", "pydefect, finite-size charge corrections, 15 runs: 2 to 4 s each on 4 vCPUs, summing to 44 s.", "Its runs, timed or not, include those on the perfect crystal, and the semilocal search for the defect's structures."]}}